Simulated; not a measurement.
{"material": "amorphous Sn₄₀Zn₃₉In₂₁ oxide", "family": "amorphous oxide semiconductors", "design": {"base": "Zn", "second": "Sn", "second_percent": 40, "third": "In", "third_percent": 21, "fourth": null, "fourth_percent": 0}, "nominal_atomic_percent": {"In": 8.38, "O": 60.08, "Sn": 15.97, "Zn": 15.57}, "method": "One cell of this glass, which learned potentials quenched from the melt and DFT then relaxed. One cell's values scatter about the glass's. Springs kept the hot anions from pairing. So fast a quench leaves more disorder than a real glass has, and the composition may really crystallise or unmix. VASP then calculated the cells in r²SCAN+rVV10 at one k-point, without spin. A cell counts as relaxed if no force is over 0.15 eV/Å. A learned potential proposes how the ions follow a strain or a field, and directions in which it slides are pinned. That can leave one cell's modulus a fifth too high. The moduli are Voigt's averages, an upper bound. Neighbours are counted within 1.32 times the cation's usual distance to its three nearest anions, and their means are over the cations. The mean bond length averages each kind of bond's median. The formation energy is from the elements' crystals and molecules, whose runs had their own cutoff and k-meshes, with no correction. The electrons' responses are plain r²SCAN's. ε∞ is from our DFT code, by perturbation theory on a 3×3×3 mesh, with the cells as VASP had relaxed them. The ions' part of κ is VASP's, with Born charges from a finite field at one k-point. The spectrum is VASP's, of independent electrons on a 3×3×3 mesh, with the empty bands raised by HSE06's shift. Tauc's line is fitted where α is 30,000 to 200,000 per cm, and no gap is given where it ends well below the cells' lowest transitions. The index is at 633 nm, from our DFT code's ε∞, with that spectrum's dispersion.", "check_against_measurements": {"summary": "Against measurements on dense films and bulk glasses of oxides and oxynitrides, this method's mean error, and its root-mean-square error in a change, were: density 1% low and 5% (45 cases); Young's modulus 18% low and 21% (29 cases); index 1% high and 3% (34 cases); dielectric constant κ 3% low and 37% (76 cases); Tauc gap 13% low and 23% (31 cases, and 1 with no value). Over amorphous materials of all sorts, they were 1% high and 2% for 50 bond lengths, and 1% high and 13% for 53 coordination numbers. No formation energy or thermal conductivity was compared. Those cases had ε∞ from VASP's finite field at one k-point, so the index and κ with our DFT code's ε∞ haven't been compared with measurements.", "properties": {"density": {"bar": "met", "least_change_taken_as_resolved": "12%"}, "Young's modulus": {"bar": "missed, with an error in a change of 21% (23% among films), against a bar of 11% and 64% for predicting no change", "least_change_taken_as_resolved": "26%"}, "refractive index": {"bar": "missed, with an error in a change of 4.1% among films, against a bar of 3.5% and 19% for predicting no change", "least_change_taken_as_resolved": "7%"}, "dielectric constant κ": {"bar": "missed, with an error in a change of 37% (45% among films), against a bar of 15% and 90% for predicting no change", "least_change_taken_as_resolved": "57%"}, "mean bond length": {"bar": "missed, with an error in a change of 2.7% among films, against a bar of 2% and 22% for predicting no change", "least_change_taken_as_resolved": "4%"}, "mean coordination number": {"bar": "missed, with an error in a change of 13% (15% among films), against a bar of 10% and 69% for predicting no change", "least_change_taken_as_resolved": "17%"}}}, "atoms_in_the_cell": {"In": 8, "O": 60, "Sn": 16, "Zn": 16}, "density_g_per_cm3": 6.4, "youngs_modulus_gpa": 118.199, "mean_coordination": 5.325, "mean_bond_length_angstrom": 2.077, "formation_energy_ev_per_atom": -1.696, "static_dielectric_constant": 14.486, "refractive_index": 2.139, "bulk_modulus_gpa": 118.948, "shear_modulus_gpa": 44.29, "electronic_dielectric_constant": 4.333, "hse06_gap_between_levels_at_gamma_ev": 2.342, "failures": [], "structure_from_the_learned_potential": {"cubic_cell_side_angstrom": 10.814, "positions_angstrom": {"In": [[2.928, 10.163, 5.135], [10.456, 10.237, 6.458], [3.36, 7.648, 10.038], [9.708, 6.213, 9.621], [6.694, 7.593, 8.922], [5.12, 4.678, 3.329], [0.695, 10.004, 10.199], [2.49, 1.941, 2.86]], "O": [[4.026, 6.089, 4.607], [3.183, 5.601, 10.214], [8.951, 4.525, 3.402], [10.443, 4.093, 9.263], [6.882, 10.104, 4.418], [6.526, 7.408, 6.696], [4.42, 9.68, 10.534], [0.228, 9.207, 8.142], [6.537, 5.085, 1.624], [3.37, 0.535, 6.878], [6.762, 5.456, 4.555], [6.397, 3.311, 6.63], [1.447, 8.67, 5.685], [1.322, 0.616, 4.236], [1.313, 0.169, 1.367], [4.75, 1.504, 9.202], [2.431, 9.209, 3.199], [0.533, 2.764, 3.051], [8.866, 7.274, 4.499], [1.283, 5.895, 3.916], [7.662, 8.764, 10.489], [4.463, 3.438, 0.963], [5.309, 4.564, 9.019], [8.663, 2.504, 8.108], [2.186, 0.289, 9.339], [10.207, 8.287, 10.374], [8.562, 4.748, 6.68], [7.554, 7.921, 2.277], [0.926, 6.432, 9.081], [6.04, 2.853, 4.058], [4.142, 0.889, 4.192], [4.884, 9.13, 2.31], [10.098, 9.559, 4.549], [8.894, 2.161, 5.234], [1.168, 4.567, 0.991], [5.387, 7.121, 10.444], [3.666, 3.393, 6.337], [3.103, 3.829, 3.576], [6.979, 2.746, 10.272], [9.245, 2.817, 0.876], [0.173, 1.347, 6.839], [2.019, 8.587, 0.419], [9.642, 0.33, 10.079], [2.711, 6.168, 6.865], [9.336, 10.12, 2.021], [6.611, 0.647, 1.38], [5.703, 9.41, 8.188], [3.868, 0.984, 1.552], [0.0, 8.046, 2.54], [8.69, 7.467, 8.2], [2.236, 3.112, 8.813], [3.085, 8.51, 8.192], [9.418, 5.892, 0.972], [8.367, 10.074, 7.097], [4.075, 6.124, 1.955], [10.594, 6.79, 6.379], [6.131, 0.747, 6.561], [7.767, 5.344, 9.56], [0.779, 3.824, 5.929], [4.552, 8.825, 5.43]], "Sn": [[6.315, 9.57, 6.26], [10.306, 4.088, 2.025], [9.198, 8.1, 1.197], [7.722, 3.731, 4.956], [7.103, 3.769, 8.456], [5.351, 1.789, 0.28], [1.367, 7.612, 7.465], [5.006, 5.206, 0.23], [3.997, 10.475, 8.662], [0.431, 10.091, 2.923], [3.192, 9.914, 1.378], [1.519, 4.611, 9.795], [8.455, 6.685, 6.347], [4.967, 2.057, 5.646], [2.427, 4.794, 5.357], [0.148, 7.448, 4.482]], "Zn": [[5.679, 0.09, 3.087], [8.515, 0.723, 0.927], [7.847, 4.213, 0.524], [10.221, 3.581, 7.251], [9.624, 2.267, 9.787], [7.768, 6.11, 2.997], [1.779, 1.484, 7.834], [0.088, 2.236, 4.922], [4.43, 7.038, 6.266], [8.316, 9.186, 3.702], [4.048, 3.306, 8.319], [4.073, 7.698, 3.41], [8.931, 9.497, 9.018], [2.344, 5.391, 2.306], [8.046, 1.223, 6.746], [6.122, 8.805, 0.855]]}}, "structure_relaxed_by_dft": {"cubic_cell_side_angstrom": 10.777, "positions_angstrom": {"In": [[2.916, 10.11, 5.118], [10.409, 10.221, 6.445], [3.349, 7.621, 10.008], [9.687, 6.212, 9.581], [6.684, 7.529, 8.9], [5.082, 4.626, 3.284], [0.698, 9.974, 10.155], [2.462, 1.927, 2.84]], "O": [[3.985, 6.05, 4.575], [3.177, 5.577, 10.182], [8.908, 4.513, 3.414], [10.402, 4.083, 9.228], [6.867, 10.076, 4.41], [6.5, 7.336, 6.673], [4.426, 9.663, 10.503], [0.269, 9.182, 8.094], [6.524, 5.078, 1.623], [3.361, 0.54, 6.843], [6.686, 5.415, 4.529], [6.352, 3.281, 6.605], [1.486, 8.576, 5.629], [1.295, 0.605, 4.256], [1.311, 0.191, 1.369], [4.757, 1.514, 9.156], [2.411, 9.177, 3.183], [0.506, 2.716, 3.029], [8.83, 7.229, 4.484], [1.222, 5.821, 3.867], [7.642, 8.729, 10.454], [4.462, 3.444, 0.994], [5.295, 4.595, 8.967], [8.616, 2.489, 8.089], [2.202, 0.285, 9.312], [10.19, 8.259, 10.339], [8.511, 4.717, 6.662], [7.519, 7.908, 2.273], [0.936, 6.417, 9.045], [6.007, 2.795, 4.031], [4.101, 0.872, 4.159], [4.877, 9.121, 2.318], [10.074, 9.498, 4.554], [8.84, 2.124, 5.192], [1.162, 4.546, 0.987], [5.373, 7.114, 10.423], [3.627, 3.376, 6.304], [3.075, 3.801, 3.554], [6.945, 2.78, 10.243], [9.227, 2.804, 0.884], [0.143, 1.368, 6.858], [2.015, 8.564, 0.424], [9.625, 0.334, 10.052], [2.715, 6.111, 6.858], [9.31, 10.104, 2.021], [6.599, 0.659, 1.378], [5.703, 9.354, 8.171], [3.841, 1.009, 1.517], [10.772, 8.008, 2.516], [8.684, 7.476, 8.164], [2.242, 3.097, 8.804], [3.097, 8.484, 8.158], [9.378, 5.855, 0.969], [8.331, 10.024, 7.06], [4.059, 6.133, 1.934], [10.574, 6.743, 6.357], [6.083, 0.718, 6.547], [7.736, 5.372, 9.503], [0.755, 3.815, 5.896], [4.542, 8.768, 5.408]], "Sn": [[6.298, 9.51, 6.239], [10.277, 4.091, 2.046], [9.155, 8.084, 1.185], [7.669, 3.703, 4.93], [7.081, 3.773, 8.419], [5.337, 1.795, 0.28], [1.391, 7.58, 7.428], [5.001, 5.203, 0.226], [4.008, 10.441, 8.625], [0.43, 10.058, 2.916], [3.193, 9.888, 1.377], [1.514, 4.601, 9.764], [8.455, 6.658, 6.342], [4.915, 2.023, 5.63], [2.407, 4.77, 5.324], [0.149, 7.403, 4.455]], "Zn": [[5.674, 0.125, 3.088], [8.514, 0.803, 0.986], [7.848, 4.232, 0.525], [10.184, 3.556, 7.231], [9.618, 2.254, 9.745], [7.717, 6.104, 3.004], [1.776, 1.488, 7.817], [0.069, 2.222, 4.91], [4.45, 6.962, 6.234], [8.29, 9.155, 3.695], [4.04, 3.329, 8.271], [4.082, 7.674, 3.408], [8.862, 9.511, 8.998], [2.333, 5.402, 2.278], [7.987, 1.218, 6.74], [6.101, 8.802, 0.852]]}}, "run_times": ["r²SCAN response to a field in our DFT code, 4 runs (98 to 100 atoms): 26 to 32 s each on one H100."]}